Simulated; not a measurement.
{"formula": "BaHg4F12", "space_group": "Im-3m", "property": "orbital make-up of the electronic states", "method": {"name": "r²SCAN, with Löwdin's projections of the states", "program": "our DFT code", "known_error": "In our tests on 61 crystals, our DFT code and VASP agreed within 0.05 eV on a centre and 1 point on a share nine times in ten, but another choice of orbitals often changes a share by 10 to 60% of itself, and typically moves a centre by 0.1 eV, or by 0.3 for an early metal's d and 0.7 for a metal's p."}, "notes": ["Our DFT code projects the states on free atoms' orbitals, made orthogonal by Löwdin's method, and our own script averages over energy, so counts and shares are approximate.", "A shell's centre is the mean energy of the middle 80% of its filled states, over all its element's atoms, and its marks are the means around their 10% and 90% points. Its count includes its share of the bonds, so a formally empty shell has one too.", "What a shell has below the lowest energy that is counted, as in the 2s bands of N, O and F, is left out, so its count can be short.", "Energies are from the Fermi level, and states are counted down to −12 eV, or −17 for Ba 5p and Hg 5d. A shell may have gaps between its marks, so its centre is a mean and needn't be a level. Weight in a distant band can pull a mark far out, and the centre too.", "Densities of states are of both spins, and are converged to about 5%, except beside narrow peaks and in dips. Those at the Fermi level are averaged over about 0.1 eV, so beside a steep edge they take in its tail.", "The rest of the states lies in shells that aren't named, such as most elements' outer s, or in no orbital, as between the atoms. Most metals' empty p shells aren't projected on, so their neighbours' counts and shares take in part of that weight.", "The empty d shell of Ba is projected on for the shares, and not for the counts.", "The d shell of Ba is wide enough to take in part of the neighbours' states, so its weight at the Fermi level can be too high.", "These states are calculated without spin–orbit coupling, which would split Ba 5p and Hg 5d."], "caution": "The crystal's structure or ground state is in some doubt; see the notes after the results.", "structure": {"cell": {"a": 8.773}, "sites": [["Ba", "2a", 0, 0, 0], ["Hg", "8c", 0.25, 0.25, 0.25], ["F", "24h", 0, 0.2286, 0.2286]], "relaxed_in": "r²SCAN", "starting_structure": "a calculated one from the Alexandria database"}, "values": {"filled_shells": {"Ba 5p": {"electrons_per_atom": 6.0, "centre_eV": -9.81, "lower_mark_eV": -9.9, "upper_mark_eV": -8.9}, "Hg 5d": {"electrons_per_atom": 9.7, "centre_eV": -4.67, "lower_mark_eV": -6.4, "upper_mark_eV": -1.7}, "F 2p": {"electrons_per_atom": 5.7, "centre_eV": -2.71, "lower_mark_eV": -5.7, "upper_mark_eV": -1.5}}, "states_at_the_fermi_level_per_eV_per_atom": 0.29, "mean_states_per_eV_per_atom_in_ranges_from_the_fermi_level": {"−1.5 to 0 eV": 0.31, "−0.3 to 0 eV": 0.29, "0 to 0.3 eV": 0.3, "0 to 1.5 eV": 0.078}, "shares_at_the_fermi_level_percent": {"F 2p": 62, "Hg 5d": 36, "the rest": 1}, "states_at_the_fermi_level_per_eV_per_atom_of_its_element": {"Ba 5d": 0.006, "Hg 5d": 0.44, "F 2p": 0.25}}, "ground_state": {"method": "r²SCAN", "program": "our DFT code", "energy_above_hull_meV_per_atom": 36, "magnetic_order": "none"}, "notes_on_the_results": {"notes": ["Within 1.5 eV of the Fermi level the density of states, per eV and atom and averaged over about 0.1 eV, is highest (0.42) at −1.30 eV. Within 1.5 eV of the Fermi level it is lowest (0.000) at +1.30 eV.", "The remaining notes are on the crystal's structure and ground state.", "The crystal's relaxation began in space group Im-3 with 17 atoms in the primitive cell, and ended within 0.03 Å of the higher symmetry of space group Im-3m.", "The ground state's Fermi level lies about 0.4 eV below a gap of about 1.8 eV, with 2 holes between them for every 17 atoms.", "By the formula's charges, there are holes on its Hg or its anions, which r²SCAN may spread too far. So the real crystal may have moments or a gap, as most other salts with such holes do in our calculations."]}, "run_times": {"this_property": ["Our DFT code, r²SCAN single point with density of states, 2 runs (17 atoms, 6×6×6 k-mesh, 11×11×11 k-mesh for the density of states): 24 to 32 s each on 16 vCPUs (Intel Xeon).", "Of these, the runs added for the analysis of the shells (methods run: r²SCAN) used 8.5 vCPU-minutes.", "Of these, the runs added for the analysis of the Fermi level (methods run: r²SCAN) used 6.4 vCPU-minutes.", "A calculation may also rest on runs that weren't added for it."]}}